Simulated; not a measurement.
{"formula": "Cu3TaTe3S", "space_group": "R3m", "property": "infrared spectrum", "method": {"name": "r²SCAN+rVV10, from the harmonic vibrations at Γ and the Born charges, with the response to a field in r²SCAN", "program": "dft", "known_error": "In our tests of r²SCAN on 200 measured infrared and Raman lines of 41 crystals, half of the frequencies were within 1.6% and nine in ten within 7%, soft ones worst, but no intensity was compared with a measurement."}, "notes": ["By symmetry, the optical modes are 5A1 + 7E, seen in both Raman and infrared spectra; and 2A2, seen in neither.", "Only a few kinds of bond are examined in naming a mode's motion, so it may also stretch others.", "The lines are at their harmonic, transverse frequencies. Stability away from Γ wasn't calculated. Intensities are areas, averaged over directions and for a mole of the formula as it's written. A relative one has the largest as 100, and is null where symmetry forbids the line. Brackets give the direction of the field that is absorbed. Only the main shares of the kinetic energy are given.", "The values leave out spin–orbit coupling.", "The remaining notes are on the crystal's structure and ground state.", "r²SCAN+rVV10 puts Cu's and Ag's filled d levels too high, so such a compound's gap is typically 0.6 to 1.1 eV too narrow, and can close."], "values": {"infrared_active_lines": 12, "strongest_line_cm-1": 398, "its_intensity_km_per_mol": 141, "total_intensity_km_per_mol": 223, "highest_polar_longitudinal_frequency_cm-1": 403, "lines": [{"frequency_cm-1": 64, "symmetry": "A2", "relative_intensity": null, "raman_active": false, "kinetic_energy": "Te 65%, Cu 35%"}, {"frequency_cm-1": 71, "symmetry": "E (⊥ c)", "relative_intensity": 1, "raman_active": true, "kinetic_energy": "Te 48%, Cu 47%"}, {"frequency_cm-1": 106, "symmetry": "A1 (∥ c)", "relative_intensity": 2, "raman_active": true, "kinetic_energy": "Ta 49%, Te 37%"}, {"frequency_cm-1": 109, "symmetry": "E (⊥ c)", "relative_intensity": 3, "raman_active": true, "kinetic_energy": "Te 58%, Ta 21%, Cu 19%"}, {"frequency_cm-1": 134, "symmetry": "E (⊥ c)", "relative_intensity": 1, "raman_active": true, "kinetic_energy": "Cu 78%"}, {"frequency_cm-1": 139, "symmetry": "A1 (∥ c)", "relative_intensity": 0, "raman_active": true, "kinetic_energy": "Cu 86%"}, {"frequency_cm-1": 147, "symmetry": "E (⊥ c)", "relative_intensity": 0, "raman_active": true, "kinetic_energy": "Te 56%, Cu 40%"}, {"frequency_cm-1": 163, "symmetry": "A1 (∥ c)", "relative_intensity": 3, "raman_active": true, "kinetic_energy": "Cu 72%, Te 28%"}, {"frequency_cm-1": 167, "symmetry": "A2", "relative_intensity": null, "raman_active": false, "kinetic_energy": "Cu 65%, Te 35%"}, {"frequency_cm-1": 168, "symmetry": "E (⊥ c)", "relative_intensity": 0, "raman_active": true, "kinetic_energy": "Cu 65%, Te 31%"}, {"frequency_cm-1": 202, "symmetry": "A1 (∥ c)", "relative_intensity": 1, "raman_active": true, "kinetic_energy": "Te 75%"}, {"frequency_cm-1": 231, "symmetry": "E (⊥ c)", "relative_intensity": 33, "raman_active": true, "kinetic_energy": "Te 44%, Ta 39%"}, {"frequency_cm-1": 257, "symmetry": "E (⊥ c)", "relative_intensity": 12, "raman_active": true, "kinetic_energy": "S 82%", "motion": "stretches Cu–S"}, {"frequency_cm-1": 398, "symmetry": "A1 (∥ c)", "relative_intensity": 100, "raman_active": true, "kinetic_energy": "S 86%", "motion": "stretches Ta–S"}]}, "structure": {"cell": {"a": 8.12, "c": 10.245}, "sites": [["Cu", "9b", 0.161, 0.839, 0], ["Ta", "3a", 0, 0, 0.1705], ["Te", "9b", 0.1776, 0.8224, 0.2544], ["S", "3a", 0, 0, 0.9452]], "relaxed_in": "r²SCAN+rVV10", "starting_structure": "a calculated one, made by putting other elements into a structure from the Materials Project or the Crystallography Open Database and relaxing it with the learned potential PET-OMat"}, "ground_state": {"method": "r²SCAN+rVV10", "program": "dft", "energy_above_hull_meV_per_atom": 18, "magnetic_order": "none"}, "notes_on_the_results": {"notes": ["The Born charges, as means over directions and each element's atoms, are 0.26 for Cu, 1.43 for Ta, −0.44 for Te and −0.87 for S. A line's dipole needn't follow from the mean Born charges, since their principal values run from −1.43 to 0.08 for Te and from −2.05 to −0.28 for S."]}, "run_times": {"this_property": ["r²SCAN+rVV10 finite-difference Γ-point phonons with their ground state (8 atoms, 108 k-points): 46 s on 16 vCPUs (AMD EPYC).", "r²SCAN DFPT permittivity and Born charges with their ground state (8 atoms, 108 k-points, further k-points of its own for the field's response): 17 s on 16 vCPUs (AMD EPYC).", "Together these used 17 vCPU-minutes."]}}